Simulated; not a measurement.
{"series": "Core levels of the products of the adsorption of the compounds MCl4 on Si(100)-(2×1), with one H on each dimer atom", "what_changes": "the central atom M", "about": "These values are gathered from the members' own records, and the series may have further members that aren't given here. A pair of members is compared in the methods that have both. The methods disagree on it if two put it in opposite orders, each by more than any stated margin, and it's otherwise too close to tell if one is within that margin. Signs are counted likewise. A percentage is null where the mean size is within the margin. Agreement between methods doesn't show that they're right.", "quantities": [{"quantity": "shift of the named atom's line from the free molecule's, in eV", "methods_and_checks": ["Plane-wave PAW DFT in VASP 6.6.1, as the difference of total energies with and without a core hole, corrected on a surface for the hole's periodic images. Each functional takes the same structure, which r²SCAN+rVV10 in our DFT code relaxed, mostly from a learned potential's proposal. Each element's binding energies are tied to one measured line, so the functionals' agreement on their size shows little, and it's their changes between members that test them. The runs have a frozen core, and on our test molecules r²SCAN's 2p shifts of Al, Si, P and S were on average 6 to 7% larger than all-electron PySCF's, by up to 0.6 eV, and some metals' were off by as large a share or more. A small shift whose initial- and final-state parts nearly cancel can be off by a larger one. A member with unlike atoms of an element gives the sort that its note names. Unless the quantity names an element, that atom can be of another element from one member to the next, as the one that binds comes first. Outside metals each face has its own zero, its vacuum level, so a change of binding energy between faces includes that of their potentials, and spectra wouldn't show it as it stands. Members can differ in their site and coverage, and their own records have the known errors."], "members": [{"member": "GeCl4", "note": "3d5/2 of Ge in Cl3Ge, bonded to 3 Cl, and to Si of the surface; counted from free GeCl4's Ge bonded to 4 Cl; its sort is unchecked against measurements", "r²SCAN": -3.42, "HSE06": -3.39, "PBEsol": -3.39}, {"member": "SnCl4", "note": "3d5/2 of Sn in Cl3Sn, bonded to 3 Cl, and to Si of the surface; counted from free SnCl4's Sn bonded to 4 Cl; its sort is unchecked against measurements", "r²SCAN": -3.39, "HSE06": -3.38, "PBEsol": -3.39}], "agreement": {"margin": 0.1, "all methods": {"on_each_member's_sign": {"agree": 2, "disagree": 0}, "on_each_pair's_order": {"agree": 0, "disagree": 0, "too_close_to_tell": 1}}, "HSE06 against r²SCAN": {"on_each_member's_sign": {"agree": 2, "disagree": 0}, "on_each_pair's_order": {"agree": 0, "disagree": 0, "too_close_to_tell": 1}, "mean_difference": 0.02, "mean_absolute_difference_as_percent_of_the_mean_size": 0.6, "mean_absolute_difference_in_changes_between_members_as_percent_of_their_mean_size": null}, "PBEsol against r²SCAN": {"on_each_member's_sign": {"agree": 2, "disagree": 0}, "on_each_pair's_order": {"agree": 0, "disagree": 0, "too_close_to_tell": 1}, "mean_difference": 0.015, "mean_absolute_difference_as_percent_of_the_mean_size": 0.4, "mean_absolute_difference_in_changes_between_members_as_percent_of_their_mean_size": null}}}, {"quantity": "Cl 2p3/2 binding energy from the clean face's vacuum level, in eV", "methods_and_checks": ["Plane-wave PAW DFT in VASP 6.6.1, as the difference of total energies with and without a core hole, corrected on a surface for the hole's periodic images. Each functional takes the same structure, which r²SCAN+rVV10 in our DFT code relaxed, mostly from a learned potential's proposal. Each element's binding energies are tied to one measured line, so the functionals' agreement on their size shows little, and it's their changes between members that test them. The runs have a frozen core, and on our test molecules r²SCAN's 2p shifts of Al, Si, P and S were on average 6 to 7% larger than all-electron PySCF's, by up to 0.6 eV, and some metals' were off by as large a share or more. A small shift whose initial- and final-state parts nearly cancel can be off by a larger one. A member with unlike atoms of an element gives the sort that its note names. Unless the quantity names an element, that atom can be of another element from one member to the next, as the one that binds comes first. Outside metals each face has its own zero, its vacuum level, so a change of binding energy between faces includes that of their potentials, and spectra wouldn't show it as it stands. Members can differ in their site and coverage, and their own records have the known errors."], "members": [{"member": "GeCl4", "note": "2p3/2 of Cl, bonded to Si of the surface; its sort is unchecked against measurements", "r²SCAN": 203.87, "HSE06": 203.83, "PBEsol": 203.82}, {"member": "SnCl4", "note": "2p3/2 of Cl, bonded to Si of the surface; its sort is unchecked against measurements", "r²SCAN": 203.82, "HSE06": 203.77, "PBEsol": 203.77}], "agreement": {"margin": 0.1, "all methods": {"on_each_member's_sign": {"agree": 2, "disagree": 0}, "on_each_pair's_order": {"agree": 0, "disagree": 0, "too_close_to_tell": 1}}, "HSE06 against r²SCAN": {"on_each_member's_sign": {"agree": 2, "disagree": 0}, "on_each_pair's_order": {"agree": 0, "disagree": 0, "too_close_to_tell": 1}, "mean_difference": -0.045, "mean_absolute_difference_as_percent_of_the_mean_size": 0.0, "mean_absolute_difference_in_changes_between_members_as_percent_of_their_mean_size": null}, "PBEsol against r²SCAN": {"on_each_member's_sign": {"agree": 2, "disagree": 0}, "on_each_pair's_order": {"agree": 0, "disagree": 0, "too_close_to_tell": 1}, "mean_difference": -0.05, "mean_absolute_difference_as_percent_of_the_mean_size": 0.0, "mean_absolute_difference_in_changes_between_members_as_percent_of_their_mean_size": null}}}, {"quantity": "shift from the substrate's own line, of a surface atom that the species has changed, in eV", "methods_and_checks": ["Plane-wave PAW DFT in VASP 6.6.1, as the difference of total energies with and without a core hole, corrected on a surface for the hole's periodic images. Each functional takes the same structure, which r²SCAN+rVV10 in our DFT code relaxed, mostly from a learned potential's proposal. Each element's binding energies are tied to one measured line, so the functionals' agreement on their size shows little, and it's their changes between members that test them. The runs have a frozen core, and on our test molecules r²SCAN's 2p shifts of Al, Si, P and S were on average 6 to 7% larger than all-electron PySCF's, by up to 0.6 eV, and some metals' were off by as large a share or more. A small shift whose initial- and final-state parts nearly cancel can be off by a larger one. A member with unlike atoms of an element gives the sort that its note names. Unless the quantity names an element, that atom can be of another element from one member to the next, as the one that binds comes first. Outside metals each face has its own zero, its vacuum level, so a change of binding energy between faces includes that of their potentials, and spectra wouldn't show it as it stands. Members can differ in their site and coverage, and their own records have the known errors."], "members": [{"member": "GeCl4", "note": "2p3/2 of surface Si bonded to H and 2 Si, and to Cl of the species; its sort is unchecked against measurements", "r²SCAN": 1.15, "HSE06": 1.15, "PBEsol": 0.99}, {"member": "SnCl4", "note": "2p3/2 of surface Si bonded to H and 2 Si, and to Cl of the species; its sort is unchecked against measurements", "r²SCAN": 1.11, "HSE06": 1.11, "PBEsol": 0.95}], "agreement": {"margin": 0.1, "all methods": {"on_each_member's_sign": {"agree": 2, "disagree": 0}, "on_each_pair's_order": {"agree": 0, "disagree": 0, "too_close_to_tell": 1}}, "HSE06 against r²SCAN": {"on_each_member's_sign": {"agree": 2, "disagree": 0}, "on_each_pair's_order": {"agree": 0, "disagree": 0, "too_close_to_tell": 1}, "mean_difference": 0.0, "mean_absolute_difference_as_percent_of_the_mean_size": 0.0, "mean_absolute_difference_in_changes_between_members_as_percent_of_their_mean_size": null}, "PBEsol against r²SCAN": {"on_each_member's_sign": {"agree": 2, "disagree": 0}, "on_each_pair's_order": {"agree": 0, "disagree": 0, "too_close_to_tell": 1}, "mean_difference": -0.16, "mean_absolute_difference_as_percent_of_the_mean_size": 14.2, "mean_absolute_difference_in_changes_between_members_as_percent_of_their_mean_size": null}}}]}